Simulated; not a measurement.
{"formula": "Y2Mo3O12", "space_group": "P-42_1m", "property": "doping limits", "method": {"name": "r²SCAN supercells of the charged native defects, at one k-point, corrected for their size, and set against HSE06's band edges", "program": "VASP 6.6.1, with our DFT code for the band edges and the permittivity, and pydefect 0.10.1 for the correction", "known_error": "Where two crystals' limits differed by 0.75 eV or more, the one with the lower value had reached the higher measured carrier density in 26 of 26 p-type pairs, mostly against three oxides, and 36 of 47 n-type ones, and in wide gaps the limits can be too hopeful by 0.7 eV or more."}, "notes": ["The limits are from vacancies of Y, Mo and O; the vacancy of a whole MoO₄ ion; interstitial Y, Mo and O; the antisites O on Y, O on Mo, Y on O, Mo on O, Mo on Y and Y on Mo. Of the sites of O, only three were calculated. Net charges are in brackets, with any spin. With its electrons paired, each is taken at its usual charges, or, if it has none, at growing charges of both signs, up to one that is too great for it, and beyond 4 only as far as its ions' full charges lead. Unpaired electrons are tried where one of those states has a level for them. A listed state needn't be the defect's stable one anywhere in the gap, and at a high charge may include carriers that the host traps beside it. No molecular ion was calculated as an interstitial. The supercell has 68 atoms, and its images lie 10.4 Å apart. There, at one mean-value k-point, away from Γ, VASP relaxed 117 defect structures with PBEsol, and then, with r²SCAN, each defect's best at each charge that it held. A relaxation stops, often at its first step in the second functional, once it is predicted to gain under 4 meV more in the first or 8 meV in the second, and that gain is counted. One that runs out of steps may have up to 50 meV left. The size correction (after Kumagai and Oba) uses a static permittivity of 8.0 to 8.3 by axis.", "A limit is the Fermi level at which the first of these native defects costs nothing, and says nothing of whether a dopant dissolves or is shallow.", "Aligned by the mean electrostatic potential, HSE06's valence-band top lies 0.70 eV below r²SCAN's, and its conduction-band bottom 0.36 eV above r²SCAN's, whose gap is 3.96 eV with the supercell's settings. HSE06 can make a gap this wide too narrow, and both limits too hopeful. In our tests the limits were up to 0.7 eV too hopeful in main-group oxides and nitrides, and the gaps fell shortest in salts, while those of titanates and a tantalate were about right. The chemical potentials are bounded by the crystal's competing phases, calculated in our DFT code with r²SCAN at 0 K, and by O₂ at 1000 K and 1 bar, with free energies from CODATA and the NIST-JANAF tables. Any lower form of its own formula is ignored.", "The remaining notes are on the crystal's structure and ground state.", "A real form can lie above another if it is made at high pressure or temperature. DFT can also misrank two forms, as r²SCAN puts rutile above anatase, and hcp Co above bcc.", "In a wide-gap oxide of Ti, V, Nb, Ta, Mo or W, the gap in r²SCAN is typically 0 to 15% below the measured edge of absorption, by our tests."], "caution": "The crystal's structure or ground state is in some doubt; see the notes after the results.", "values": {"host_band_gap_eV": 5.02, "p_type_limit_above_valence_band_eV": 1.77, "n_type_limit_below_conduction_band_eV": null, "growth_for_these_limits": "the best for each doping"}, "structure": {"cell": {"a": 7.366, "c": 10.569}, "sites": [["Y", "4e", 0.1865, 0.6865, 0.2615], ["Mo", "2a", 0, 0, 0], ["Mo", "4e", 0.2069, 0.7069, 0.6444], ["O", "4e", 0.1946, 0.6946, 0.4789], ["O", "4e", 0.3734, 0.8734, 0.6904], ["O", "8f", 0.0045, 0.225, 0.704], ["O", "8f", 0.0407, 0.8095, 0.0967]], "relaxed_in": "r²SCAN", "starting_structure": "a calculated one from the Materials Project"}, "ground_state": {"method": "r²SCAN", "program": "our DFT code", "energy_above_hull_meV_per_atom": 8, "magnetic_order": "none"}, "notes_on_the_results": {"notes": ["p-type limit: 1.77 eV, counted from the valence-band top into the gap. With the Fermi level there, the MoO₄ vacancy (2+) costs nothing. This is in the growth that favours p-type doping most, with chemical potentials, counted from the elements at 0 K, of −8.77 eV for Y, −5.17 eV for Mo and −1.10 eV for O, in equilibrium with O₂ gas at 1000 K and 1 bar and solid Y₂Mo₄O₁₅ from the Materials Project.", "In that growth, with the Fermi level at the valence-band top, the formation energies, in the order in which the donors would pin it, are −3.55 eV for the MoO₄ vacancy (2+), −5.08 eV for interstitial Y (3+), −3.20 eV for the O vacancy (2+), −3.09 eV for Mo on Y (3+), −1.84 eV for Mo on Y (2+, spin 1/2), −3.60 eV for Y on O (5+), −1.80 eV for Y on O (3+), −1.87 eV for Y on O (4+, spin 1/2), −1.25 eV for Mo on O (5+, spin 1/2), −1.27 eV for Mo on O (6+), −1.32 eV for Mo on O (7+, spin 1/2), −0.16 eV for Mo on O (4+), 0.12 eV for the O vacancy (+, spin 1/2), 1.92 eV for Mo on O (3+, spin 1/2), 1.54 eV for Y on O (2+, spin 1/2), 1.07 eV for the MoO₄ vacancy (+, spin 1/2), 5.42 eV for O on Mo (4+), 4.63 eV for O on Mo (3+, spin 1/2), 4.45 eV for O on Mo (2+, spin 1), 4.89 eV for Mo on O (2+), 5.34 eV for O on Mo (+, spin 3/2), 5.42 eV for Y on O (+, spin 1) and 8.03 eV for Mo on O (+, spin 1/2). Where a defect costs more at a greater charge, by these energies it never takes that charge with the Fermi level in the gap. For interstitial Mo (6+), O on Y (+), O on Y (3+), a lower form of O on Mo (4+), a lower form of Y on O (5+), a lower form of Y on O (4+, spin 1/2), a lower form of Mo on O (6+) and Mo on O (8+) there is only a rough estimate from PBEsol, by which each would pin the Fermi level later. Around the MoO₄ vacancy (2+), its 4 nearest Y (at first 3.85 Å away) move about 0.25 Å outwards, and its 4 nearest Mo (at first 4.59 Å away) move about 0.2 Å inwards, counted from where the ion's middle was.", "n-type limit: not settled, since the whole cell rearranged around O on Y (5−), which might pin first. The structures that did settle put it at 0.10 eV or more, counted from the conduction-band bottom into the gap. With the Fermi level at that value, interstitial O (2−) costs nothing. This is with chemical potentials, counted from the elements at 0 K, of −6.56 eV for Y, −1.61 eV for Mo and −2.36 eV for O, in equilibrium with solid Y₂MoO₆ from the Materials Project and solid MoO₂ from the Materials Project.", "In that growth, with the Fermi level at the conduction-band bottom, the formation energies, in the order in which the acceptors would pin it, are −0.19 eV for interstitial O (2−), 0.17 eV for the Y vacancy (3−), 2.83 eV for O on Y (4−, spin 1/2), 2.60 eV for Y on Mo (3−), 4.54 eV for O on Y (3−), 1.61 eV for interstitial O (−, spin 1/2), 3.33 eV for the Y vacancy (2−, spin 1/2), 3.95 eV for Y on Mo (2−, spin 1/2), 6.40 eV for Mo on O (2−), 10.64 eV for O on Mo (2−), 6.32 eV for Mo on O (−, spin 1/2), 8.06 eV for O on Y (−), 8.39 eV for Y on O (−, spin 1) and 12.29 eV for O on Mo (−, spin 1/2). Where a defect costs more at a greater charge, by these energies it never takes that charge with the Fermi level in the gap. For the Mo vacancy (6−), O on Y (2−), O on Mo (4−) and O on Mo (3−) there is only a rough estimate from PBEsol, by which each would pin the Fermi level later. Interstitial O (2−) has 1 Mo at 1.82 Å and 1 Y at 2.18 Å, and one O atom has moved 1.3 Å away from it.", "Interstitial Y (2+), O on Mo (6−), Y on O (3−), Y on O (2−), Mo on O (4−) and Mo on O (3−) are left out, since each doesn't hold that charge here, and gives electrons to the conduction band or to distant atoms. Whether a defect holds a charge was tested only in PBEsol or r²SCAN, so a state that is left out might be held with the Fermi level between r²SCAN's band edge and HSE06's. A hole or an electron in a wide orbital that is made of a band's own states is taken to move with that band's edge from r²SCAN to HSE06. The formation energies above include that change, which is 0.36 eV for the MoO₄ vacancy (+, spin 1/2) and 0.36 eV for Y on O (−, spin 1).", "The remaining notes are on the crystal's structure and ground state.", "The crystal lies 8 meV per atom above another structure of this formula, one built by analogy with a form of Sm₂Mo₃O₁₂, in space group C2/c."]}, "run_times": {"this_property": ["Our DFT code, r²SCAN single point (34 atoms, 3×3×3 k-mesh): 24 s on 4 vCPUs (Intel Xeon).", "Our DFT code, HSE06 single point with band energies (34 atoms, 8 k-points, bands at 1 k-point): 2.3 min on 16 vCPUs (Intel Xeon).", "Our DFT code, r²SCAN single point with band energies (34 atoms, 32 k-points, bands at 4 k-points): 42 s on 4 vCPUs (Intel Xeon).", "Our DFT code, r²SCAN DFPT Γ-point phonons, permittivity and Born charges with their ground state (34 atoms, 3×3×3 k-mesh, further k-points of its own for the field's response): 1.7 min on 16 vCPUs (AMD EPYC).", "pydefect, finite-size charge corrections, 161 runs: 2 to 4 s each on 4 vCPUs, summing to 6.1 min.", "Its runs, timed or not, include those on the perfect crystal, and any on an element, but not those behind its hull of competing phases."]}}